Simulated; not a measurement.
{"formula": "C20H12Br2N2", "space_group": "P-1", "property": "orbital make-up of the electronic states", "method": {"name": "r²SCAN+rVV10, with Löwdin's projections of the states", "program": "our DFT code", "known_error": "In our tests on 61 crystals, our DFT code and VASP agreed within 0.05 eV on a centre and 1 point on a share nine times in ten, but another choice of orbitals often changes a share by 10 to 60% of itself, and typically moves a centre by 0.1 eV, or by 0.3 for an early metal's d and 0.7 for a metal's p."}, "notes": ["Our DFT code projects the states on free atoms' orbitals, made orthogonal by Löwdin's method, and our own script averages over energy, so counts and shares are approximate.", "A shell's centre is the mean energy of the middle 80% of its filled states, over all its element's atoms, and its marks are the means around their 10% and 90% points. Its count includes its share of the bonds, so a formally empty shell has one too.", "What a shell has below the lowest energy that is counted, as in the 2s bands of N, O and F, is left out, so its count can be short.", "Energies are from the valence-band top, and states are counted down to −12 eV. A shell may have gaps between its marks, so its centre is a mean and needn't be a level. Weight in a distant band can pull a mark far out, and the centre too.", "The shares of the highest filled and the lowest empty state are means over any states that are degenerate with them. Those within 0.3 eV can differ, since a flatter band nearby can outweigh that state.", "The rest of the states lies in shells that aren't named, such as most elements' outer s, or in no orbital, as between the atoms.", "These states are calculated without spin–orbit coupling, which would split Br 4p.", "The remaining notes are on the crystal's structure and ground state.", "In a crystal of molecules, the gap in r²SCAN+rVV10 was typically 35 to 45% narrower than by G₀W₀ in our tests."], "structure": {"cell": {"a": 5.957, "b": 11.793, "c": 11.83, "alpha": 104.98, "beta": 90.37, "gamma": 98.18}, "sites": [["C", "2i", -0.0045, 0.3576, 0.1544], ["C", "2i", 0.0239, 0.5244, 0.8275], ["C", "2i", 0.0364, 0.2094, 0.5429], ["C", "2i", 0.0692, 0.3121, 0.5045], ["C", "2i", 0.0957, 0.6704, 0.5698], ["C", "2i", 0.1384, 0.564, 0.2443], ["C", "2i", 0.1541, 0.8757, 0.4927], ["C", "2i", 0.1798, 0.3247, 0.2073], ["C", "2i", 0.2414, 0.9665, 0.1863], ["C", "2i", 0.2666, 0.8483, 0.1399], ["C", "2i", 0.2885, 0.7553, 0.6089], ["C", "2i", 0.3172, 0.5344, 0.2987], ["C", "2i", 0.3145, 0.8582, 0.5697], ["C", "2i", 0.3416, 0.4142, 0.2813], ["C", "2i", 0.3442, 0.0888, 0.9022], ["C", "2i", 0.3704, 0.9713, 0.8529], ["C", "2i", 0.385, 0.1824, 0.2335], ["C", "2i", 0.422, 0.0573, 0.1912], ["C", "2i", 0.4654, 0.7284, 0.6821], ["C", "2i", 0.4746, 0.8224, 0.0962], ["H", "2i", 0.0776, 0.5892, 0.5978], ["H", "2i", 0.1265, 0.7116, 0.9014], ["H", "2i", 0.1202, 0.6564, 0.2575], ["H", "2i", 0.0802, 0.9887, 0.2204], ["H", "2i", 0.1647, 0.4985, 0.8684], ["H", "2i", 0.1262, 0.7782, 0.1373], ["H", "2i", 0.1785, 0.954, 0.4599], ["H", "2i", 0.2168, 0.3792, 0.5342], ["H", "2i", 0.1866, 0.1109, 0.9407], ["H", "2i", 0.228, 0.9021, 0.851], ["H", "2i", 0.4403, 0.6016, 0.3556], ["H", "2i", 0.4637, 0.9246, 0.5963], ["N", "2i", 0.2075, 0.2093, 0.1843], ["N", "2i", 0.4871, 0.6153, 0.6623], ["Br", "2i", 0.2471, 0.1882, 0.6545], ["Br", "2i", 0.4836, 0.3384, 0.9657]], "relaxed_in": "r²SCAN+rVV10", "starting_structure": "a measured one from the Crystallography Open Database"}, "values": {"filled_shells": {"C 2p": {"electrons_per_atom": 2.8, "centre_eV": -4.9, "lower_mark_eV": -9.7, "upper_mark_eV": -1.0}, "H 1s": {"electrons_per_atom": 0.7, "centre_eV": -5.82, "lower_mark_eV": -9.9, "upper_mark_eV": -3.3}, "N 2p": {"electrons_per_atom": 3.5, "centre_eV": -3.63, "lower_mark_eV": -9.2, "upper_mark_eV": -0.4}, "Br 4p": {"electrons_per_atom": 5.0, "centre_eV": -2.47, "lower_mark_eV": -5.7, "upper_mark_eV": -0.9}}, "shares_within_0.3_eV_of_the_valence_band_top_percent": {"C 2p": 73, "Br 4p": 12, "N 2p": 11, "the rest": 3}, "shares_within_0.3_eV_of_the_conduction_band_bottom_percent": {"C 2p": 57, "N 2p": 38, "Br 4p": 1, "the rest": 4}, "shares_of_the_highest_filled_state_percent": {"C 2p": 81, "Br 4p": 14, "N 2p": 4, "the rest": 1}, "shares_of_the_lowest_empty_state_percent": {"C 2p": 60, "N 2p": 36, "the rest": 4}}, "ground_state": {"method": "r²SCAN+rVV10", "program": "our DFT code", "energy_above_hull_meV_per_atom": 293, "magnetic_order": "none"}, "notes_on_the_results": {"notes": ["The remaining notes are on the crystal's structure and ground state.", "Its volume ends 8% smaller than in the measured structure from which it began. The calculation leaves out thermal and zero-point expansion."]}, "run_times": {"this_property": ["Our DFT code, r²SCAN+rVV10 single point with density of states (72 atoms, 45 k-points, 250-point k-mesh for the density of states): 5.1 min on 16 vCPUs (Intel Xeon)."]}}